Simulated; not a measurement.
{"formula": "Sc6FeSn2", "space_group": "P-62m", "property": "magnetic moments under pressure", "method": {"name": "r²SCAN, from cells of slightly less and more volume with the shape and atoms relaxed, at 0 K", "program": "dft", "known_error": "In our tests of r²SCAN on three strongly magnetic metals, the net moment's fall with pressure was within 12% of the measured one in two of them, but three times too small in YFe₂, and in 29 crystals whose d ln m/d ln V was 1 or more, another meta-GGA found no magnetic order in half, and typically differed by a factor of two in the rest."}, "notes": ["The values leave out spin–orbit coupling.", "The remaining notes are on the crystal's structure and ground state.", "r²SCAN puts the magnetic metals Cr, Fe and Co too low in energy beside many of their compounds, so one that has been made can seem unstable, most of all where that element is among its competing phases.", "r²SCAN can give a metal moments that are too large, or that the real one lacks, and can choose the wrong order."], "structure": {"cell": {"a": 7.663, "c": 3.986}, "sites": [["Sc", "3f", 0.4015, 0, 0], ["Sc", "3g", 0.7638, 0, 0.5], ["Fe", "1a", 0, 0, 0], ["Sn", "2d", "1/3", "2/3", 0.5]], "relaxed_in": "r²SCAN", "starting_structure": "a calculated one from the Alexandria database"}, "values": {"log_moment_slope_with_log_volume": 0.93, "hydrostatic_bulk_modulus_GPa": 71.9}, "ground_state": {"method": "r²SCAN", "program": "dft", "energy_above_hull_meV_per_atom": 34, "magnetic_order": "ferrimagnetic"}, "notes_on_the_results": {"notes": ["With 2% less and more volume (steps of 0.02 in ln V), and the shape and atoms relaxed, in the same magnetic order, the pressure changes by +1.49 and −1.38 GPa, which is a bulk modulus of 71.9 GPa. Each 1% of volume changes a by 0.27% and c by 0.46%.", "The integral of the spin density's size, which is 0.73 μB per atom, changes by −1.91% when squeezed and by +1.80% when stretched, so d ln m/d ln V is 0.93. The net moment changes by +0.010 and −0.013 μB per formula unit."]}, "run_times": {"this_property": ["r²SCAN relaxation in a fixed cell, 7 runs (9 atoms, 637 k-points, spin-polarised): from 25 s (1 step) to 55 s (4 steps) on 16 vCPUs (AMD EPYC), summing to 4.1 min."]}}